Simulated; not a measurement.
{"material": "amorphous Al₅₃Mg₄₇ oxynitride with 7% N", "nominal_atomic_percent": {"Al": 23.85, "Mg": 21.15, "N": 3.85, "O": 51.15}, "how_its_cells_were_made": "The learned potential PET-MAD-S 1.6 cooled 6 melts of about 100 atoms (starting temperature 3000 to 3700 K) at 66 to 81 K/ps, with its pressure corrected to DFT's, to 45% of their starting temperature, and then to 300 K in a few ps. VASP, in r²SCAN+rVV10 without spin, then relaxed each glass's atoms and volume at 0 K. Springs kept the hot anions from pairing. So fast a quench leaves more disorder than a real glass has, and the composition may really crystallise or unmix.", "cell": "Number 6 of 6. One cell's values scatter about the glass's.", "atoms_in_the_cell": {"Al": 24, "Mg": 21, "N": 4, "O": 51}, "structure": {"method": "A learned potential's quench, last relaxed in r²SCAN+rVV10 by our DFT code.", "cubic_cell_side_angstrom": 10.379, "positions_angstrom": {"Al": [[2.32, 9.34, 9.94], [6.98, 6.61, 3.51], [2.11, 5.03, 9.42], [1.32, 9.51, 6.14], [6.51, 9.87, 3.69], [8.9, 6.66, 1.07], [4.94, 2.05, 5.13], [6.54, 7.86, 0.9], [5.2, 3.22, 2.35], [7.33, 4.63, 0.57], [4.09, 6.12, 2.55], [9.09, 0.24, 7.93], [7.87, 7.96, 8.85], [0.41, 2.21, 2.64], [3.44, 0.96, 7.94], [1.4, 10.15, 2.83], [0.91, 4.85, 6.41], [8.92, 1.86, 10.29], [9.37, 0.62, 4.96], [9.89, 9.38, 0.22], [4.28, 8.92, 1.75], [6.15, 0.92, 0.97], [5.37, 6.83, 5.51], [8.98, 2.85, 6.47]], "Mg": [[0.96, 2.19, 8.84], [2.55, 4.09, 3.8], [3.84, 4.13, 6.91], [2.89, 2.0, 0.62], [6.52, 2.53, 8.43], [2.01, 7.01, 4.98], [6.65, 4.19, 5.49], [7.8, 2.46, 3.04], [1.76, 1.89, 5.86], [0.5, 4.36, 0.99], [1.37, 7.34, 1.72], [8.94, 4.81, 8.62], [8.5, 6.27, 6.03], [5.55, 5.75, 8.6], [9.0, 8.71, 3.03], [0.36, 7.24, 8.3], [3.21, 7.31, 7.6], [5.3, 9.26, 9.07], [3.85, 9.58, 5.01], [9.86, 5.25, 3.72], [6.59, 0.28, 6.82]], "N": [[9.84, 0.47, 9.57], [10.27, 0.19, 6.51], [0.73, 3.93, 2.96], [8.43, 8.21, 0.22]], "O": [[7.68, 9.43, 7.93], [3.58, 5.48, 8.54], [7.01, 7.4, 5.25], [9.53, 3.05, 9.12], [6.79, 3.52, 1.71], [0.86, 5.32, 8.13], [9.81, 6.89, 2.52], [2.78, 0.11, 6.5], [4.7, 1.89, 1.27], [5.59, 9.58, 0.64], [1.48, 7.91, 6.84], [5.16, 0.61, 8.17], [7.07, 8.27, 2.71], [6.93, 0.74, 2.51], [8.84, 6.8, 8.0], [8.21, 9.82, 4.44], [9.33, 2.22, 1.61], [8.58, 2.22, 4.85], [7.16, 1.58, 10.1], [1.46, 5.99, 0.35], [3.54, 8.56, 9.0], [4.03, 7.83, 5.9], [9.07, 5.11, 0.3], [2.59, 9.15, 1.38], [0.81, 8.47, 9.78], [4.78, 7.27, 1.38], [3.94, 4.4, 2.3], [7.15, 6.18, 1.49], [3.28, 2.4, 4.71], [0.03, 6.04, 5.43], [0.35, 0.92, 3.89], [6.23, 7.48, 9.34], [2.55, 6.66, 3.14], [8.01, 1.59, 7.35], [1.78, 1.27, 1.96], [1.85, 3.43, 10.14], [6.74, 4.42, 9.32], [0.06, 9.38, 1.93], [0.34, 3.18, 6.39], [2.55, 0.67, 9.48], [5.28, 6.17, 3.85], [5.47, 5.51, 6.63], [5.47, 2.86, 6.63], [5.87, 2.99, 3.98], [7.93, 5.25, 4.13], [2.52, 5.05, 5.69], [1.82, 9.19, 4.37], [5.61, 0.37, 5.17], [8.21, 4.38, 6.78], [4.76, 9.4, 3.31], [2.71, 2.53, 7.59]]}}, "density": {"method": "The volume that VASP's r²SCAN+rVV10 gave after the learned potential's quench.", "known_error": "It was 4% from the measured density (root mean square) in 45 oxide glasses and dense films.", "g_per_cm3": 3.01}, "thermal_conductivity": {"method": "Calculated by the harmonic theory of Allen and Feldman, in r²SCAN+rVV10 without spin, by our plane-wave PAW DFT code. That relaxed the cell's atoms again at its volume, to 0.003 eV/Å, and found its force constants by perturbation theory, at 500 eV and Γ. They were interpolated to 4×4×4 wavevectors, with the long-ranged forces of the Born charges. A mode's diffusivity sums its couplings to the others by the heat flux, and we gave that sum's delta function a Gaussian's standard deviation of 1.4 meV, which is four spacings of the lower half of the modes. The modes have Bose–Einstein statistics, and the structure is frozen at every temperature. Anharmonicity, the long free paths of sound waves, any electrons' heat and a film's interfaces are left out.", "known_error": "It usually reads low, and it failed its check on films. For about 55 bulk oxide glasses at room temperature, it gave a median 0.8 of the measured value, and 0.65 to 1.1 for eight in ten. About a quarter of those were measured as diffusivities, which we multiplied by our own heat capacities. For 19 oxide and nitride films the median was 0.8 too, but that range was 0.5 to 1.6, and it predicted the changes between one laboratory's films no better than assuming none. In–Zn and In–Ga–Zn oxides read 0.45 to 0.75, and no oxide of Hf or Zr could be checked. Other temperatures are nearly unchecked, and the cold values can be much lower still, as Si₃N₄'s was at 100 K.", "at_300_k_w_per_m_k": 1.54, "along_x_y_and_z_at_300_k_w_per_m_k": [1.56, 1.5, 1.54], "by_temperature_w_per_m_k": {"100 K": 0.633, "150 K": 0.986, "200 K": 1.24, "250 K": 1.41, "300 K": 1.54, "400 K": 1.69, "500 K": 1.77, "600 K": 1.83}}, "dielectric_response": {"method": "Perturbation theory in r²SCAN+rVV10 by our DFT code, on a shifted 2×2×2 mesh, with the ions' part from the harmonic modes at Γ. One soft mode can dominate that part in a cell.", "known_error": "These weren't themselves checked against measurements. In 356 oxide cells both constants were a median 2% above those of a method in VASP, whose static constant erred by about 25% against measured oxides. That one was 1.6 to 1.8 times too high for five of nine films with much La or Zr, and only 0.4 to 0.6 of the four highest measured constants, those of Nb₂O₅, SrTa₂O₆, LaLuO₃ and a bismuth borate.", "electronic_dielectric_constant": 2.93, "static_dielectric_constant": 9.62, "mean_born_charges_e": {"Al": 2.55, "Mg": 2.01, "N": -2.11, "O": -1.86}}, "run_times": ["r²SCAN+rVV10 relaxation, perturbation theory with a field and Allen–Feldman sums in our DFT code (100 atoms): 357 s on 16 vCPUs (AMD EPYC)."]}